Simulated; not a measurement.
{"formula": "C9H12N2O3S", "space_group": "P-1", "property": "orbital make-up of the electronic states", "method": {"name": "r²SCAN+rVV10, with Löwdin's projections of the states", "program": "our DFT code", "known_error": "In our tests on 61 crystals, our DFT code and VASP agreed within 0.05 eV on a centre and 1 point on a share nine times in ten, but another choice of orbitals often changes a share by 10 to 60% of itself, and typically moves a centre by 0.1 eV, or by 0.3 for an early metal's d and 0.7 for a metal's p."}, "notes": ["Our DFT code projects the states on free atoms' orbitals, made orthogonal by Löwdin's method, and our own script averages over energy, so counts and shares are approximate.", "A shell's centre is the mean energy of the middle 80% of its filled states, over all its element's atoms, and its marks are the means around their 10% and 90% points. Its count includes its share of the bonds, so a formally empty shell has one too.", "What a shell has below the lowest energy that is counted, as in the 2s bands of N, O and F, is left out, so its count can be short.", "Energies are from the valence-band top, and states are counted down to −12 eV. A shell may have gaps between its marks, so its centre is a mean and needn't be a level. Weight in a distant band can pull a mark far out, and the centre too.", "The shares of the highest filled and the lowest empty state are means over any states that are degenerate with them. Those within 0.3 eV can differ, since a flatter band nearby can outweigh that state.", "The rest of the states lies in shells that aren't named, such as most elements' outer s, or in no orbital, as between the atoms.", "The remaining notes are on the crystal's structure and ground state.", "In a crystal of molecules, the gap in r²SCAN+rVV10 was typically 35 to 45% narrower than by G₀W₀ in our tests."], "structure": {"cell": {"a": 5.213, "b": 8.222, "c": 11.999, "alpha": 90.94, "beta": 92.58, "gamma": 96.83}, "sites": [["C", "2i", 0.0521, 0.2091, 0.4308], ["C", "2i", 0.0658, 0.6934, 0.3914], ["C", "2i", 0.1034, 0.702, 0.5066], ["C", "2i", 0.1259, 0.2231, 0.6598], ["C", "2i", 0.1618, 0.2256, 0.7767], ["C", "2i", 0.2244, 0.597, 0.3212], ["C", "2i", 0.2791, 0.659, 0.9577], ["C", "2i", 0.2869, 0.1315, 0.596], ["C", "2i", 0.4014, 0.0935, 0.1268], ["H", "2i", 0.1295, 0.758, 0.7082], ["H", "2i", 0.099, 0.503, 0.2728], ["H", "2i", 0.1274, 0.7381, 0.9434], ["H", "2i", 0.2, 0.5302, 0.9513], ["H", "2i", 0.2513, 0.6415, 0.5492], ["H", "2i", 0.2734, 0.0529, 0.1925], ["H", "2i", 0.327, 0.6767, 0.2615], ["H", "2i", 0.3549, 0.0658, 0.4336], ["H", "2i", 0.3655, 0.538, 0.3708], ["H", "2i", 0.3012, 0.0769, 0.0449], ["H", "2i", 0.3798, 0.6867, 0.0387], ["H", "2i", 0.4259, 0.9694, 0.8679], ["O", "2i", 0.0294, 0.1902, 0.322], ["O", "2i", 0.3531, 0.6676, 0.7418], ["O", "2i", 0.4572, 0.0528, 0.6363], ["N", "2i", 0.1869, 0.2294, 0.8734], ["N", "2i", 0.2415, 0.134, 0.4814], ["S", "2i", 0.5105, 0.691, 0.8519]], "relaxed_in": "r²SCAN+rVV10", "starting_structure": "a measured one from the Crystallography Open Database"}, "values": {"filled_shells": {"C 2p": {"electrons_per_atom": 2.7, "centre_eV": -5.29, "lower_mark_eV": -8.9, "upper_mark_eV": -1.9}, "H 1s": {"electrons_per_atom": 0.6, "centre_eV": -5.81, "lower_mark_eV": -9.8, "upper_mark_eV": -3.6}, "O 2p": {"electrons_per_atom": 4.6, "centre_eV": -3.84, "lower_mark_eV": -7.9, "upper_mark_eV": -1.0}, "N 2p": {"electrons_per_atom": 3.4, "centre_eV": -4.36, "lower_mark_eV": -8.8, "upper_mark_eV": -1.6}, "S 3p": {"electrons_per_atom": 2.7, "centre_eV": -4.82, "lower_mark_eV": -6.9, "upper_mark_eV": -0.9}}, "shares_within_0.3_eV_of_the_valence_band_top_percent": {"C 2p": 59, "O 2p": 26, "N 2p": 13, "the rest": 1}, "shares_within_0.3_eV_of_the_conduction_band_bottom_percent": {"C 2p": 67, "N 2p": 17, "O 2p": 6, "H 1s": 5, "the rest": 4}, "shares_of_the_highest_filled_state_percent": {"C 2p": 58, "O 2p": 29, "N 2p": 11, "the rest": 1}, "shares_of_the_lowest_empty_state_percent": {"C 2p": 67, "N 2p": 18, "O 2p": 6, "H 1s": 5, "the rest": 4}}, "ground_state": {"method": "r²SCAN+rVV10", "program": "our DFT code", "energy_above_hull_meV_per_atom": 201, "magnetic_order": "none"}, "notes_on_the_results": {"notes": ["The remaining notes are on the crystal's structure and ground state.", "Its volume ends 6% smaller than in the measured structure from which it began. The calculation leaves out thermal and zero-point expansion."]}, "run_times": {"this_property": ["Our DFT code, r²SCAN+rVV10 single point with density of states (54 atoms, 45 k-points, 385-point k-mesh for the density of states): 1.7 min on 16 vCPUs (AMD EPYC)."]}}